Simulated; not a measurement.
{"fragment": "SiH3SiHSiH3", "formula": "Si3H7", "covered_by": "(EtCp)*, 5 in the cell, or 3.4 a nm²", "abbreviations": {"EtCp": "ethylcyclopentadienyl, C7H9"}, "face": "CoSi₂(111)", "about": "Part of a network of reactions for the thermal atomic layer deposition of CoSi2 on itself. The slab was cut from the crystal at rev-vdW-DF2's lattice (a = 5.349 Å), and is 10.7 Å thick, with its lowest 50% of atoms held and Si outermost. In rev-vdW-DF2 it had the lowest surface energy of 18 endings of 9 low-index faces that aren't polar, each in its smallest cell, at chemical potentials midway between those of the film's equilibria with its two neighbouring solids. In rev-vdW-DF2's tests of this slab with Cl, CO and an adatom, a finer k-mesh than the energies' moved an energy of adsorption by up to 0.02 eV (1.6%), a wider cell (where the site was the same) by 0.01 eV (1.2%), and more held layers by 0.09 eV (7.5%), where the percentages are of those energies' mean size.", "method": "Plane-wave PAW DFT in our DFT code. rev-vdW-DF2 made the structures and vibrations, from starts that learned potentials proposed, and r²SCAN+rVV10, optB88-vdW and RPBE are single points on those structures. optB88-vdW is close kin to rev-vdW-DF2, so their agreement shows little. RPBE has no dispersion, so it binds large fragments too weakly, to the slab and to each other. A star marks what is adsorbed. Energies are electronic, with no zero-point energy unless they say so. PET-MAD ran with D3 dispersion. The slab is Co48Si96, with its lowest 72 atoms held, in a cell of 1.49 nm² by 32.5 Å, with a dipole correction. Its k-mesh is 2×2 shifted for structures and 3×3 shifted for energies, which are extrapolated from a Gaussian smearing of 0.2 eV. Each energy had a search for lower electronic states. rev-vdW-DF2's also tested for a magnet, and the other methods have spin only where it found one. In a bond or a structure the slab's atoms are marked (s) and the layer's (l), and z is from the slab's highest atom under the layer alone. Atoms count as bonded within 1.22 times the sum of their covalent radii plus 0.1 Å, and hollows of different stacking aren't told apart. Wavenumbers are with the slab held still, so by the reduced mass the stretch of a bond to one of its atoms is too low, by up to about half where that atom is much the lighter. The layer is held still too, so the stretch of a heavy atom's bond to one of its light atoms can be several times too low. The layer's copies are spectators, and whatever the equation names is added to them. Every structure has that same count, which stay whole on the slab but are arranged anew, and its energy is taken against the layer alone, as its own search arranged it, which needn't be the lowest way. What is added can squeeze the spectators into the rest of a small cell, which can cost more than on a wide face at this coverage. Only a metal atom that is added, bare or in a complex, may bond to spectators, and not if one of its ligands is their like. Any other bond to one counts as another species, and so as another step. Whether such a layer would form, or last at a process's temperature, isn't tested here.", "the_layer_alone_in_rev-vdW-DF2": {"copies_by_their_bonds": {"C to 1 Co and 1 Si (×2); C to 1 Si": 1, "C to 1 Co and 1 Si; C to 1 Si (×2)": 1, "C to 1 Co; C to 1 Co and 1 Si; C to 1 Si": 1, "C to 1 Co; C to 1 Si (×2)": 1, "C to 1 Si": 1}}, "known_errors": ["Against 9 binding energies of H, O and small molecules on Ru, Rh and Ir, derived from measurements, the mean absolute error was 0.33 eV (29% of the mean size) in rev-vdW-DF2, 0.49 (43%) in r²SCAN+rVV10, 0.33 (29%) in optB88-vdW and 0.29 (25%) in RPBE. In rev-vdW-DF2, all of them were too strong. RPBE's error is mostly that of NH₃ and two alkanes, which it binds too weakly or not at all. In rev-vdW-DF2, 7 differences between them of over 0.2 eV (0.61 on average) were 25% off, and 100% had the right sign. So rev-vdW-DF2 missed our pass mark (0.2 eV and 25%, with differences under 50% off and 85% right in sign). Trends between faces are barely tested. No measured case had a halogen, a precursor or a large ligand, or was on Mo or a compound.", "That check is of clean faces. Among spectators only two values were checked, water's binding among O on Ru and CO's barrier to burning among O on Rh (with 0.44 of a layer, against the measured 0.5), and the mean absolute error was 0.18 eV (20% of the mean size) in rev-vdW-DF2, 0.33 (37%) in r²SCAN+rVV10, 0.18 (21%) in optB88-vdW and 0.27 (30%) in RPBE. These are too few for a pass.", "A lower arrangement may exist. A fragment that is no step's reactant has seldom had such a start.", "Of 161 random states and tops on covered faces, a search twice as long from another seed found one lower by over 0.1 eV for 29 (18%), by 1.12 eV at most, and only a higher one for 25. It found one for 1 of the 2 that had none.", "In 14 random cases with no spin in the narrower cells, VASP's r²SCAN+rVV10 gave the saddles' heights over their two ends within 0.008 eV of this program's on average (1.0% of their mean size), and 0.04 eV at worst."], "search": "The learned potential PET-MAD relaxed 68 starts, and then 32 changes to the lowest. Some were set aside, as it bonded to a spectator (11 starts); a spectator rose out of contact with the slab (9 starts); two spectators came within bonding distance (6 starts); it broke up (3 starts); a spectator broke up (2 starts). Another learned potential relaxed the lowest again. DFT relaxed 4 of the proposed structures.", "reaction": "3 SiH4(g) → SiH3SiHSiH3* + 2.5 H2(g)", "its_energy_eV": {"covered": {"r²SCAN+rVV10": 0.42, "RPBE": 2.38, "signs": "agree"}, "clean": {"rev-vdW-DF2": -1.52, "r²SCAN+rVV10": -1.9, "optB88-vdW": -1.25, "RPBE": -0.5}}, "rise_from_the_clean_face_eV": {"r²SCAN+rVV10": 2.32, "optB88-vdW": 1.83, "RPBE": 2.88, "signs": "agree"}, "in_rev-vdW-DF2": {"bonded": "Si to 1 Co and 1 Si (×2); H to 1 Co", "bonded_on_the_clean_face": "Si to 1 Co and 1 Si (×2); H to 1 Co and 1 Si", "bonds_to_the_slab_Å": {"Si1–Si(s)": [2.33], "Si1–Co(s)": [2.38], "H3–Co(s)": [1.51], "Si5–Co(s)": [2.25], "Si5–Si(s)": [2.49]}, "own_bonds_Å": {"Si1–H2": 1.49, "Si1–H3": 1.89, "Si1–H4": 1.5, "Si1–Si5": 2.69, "Si5–H6": 1.49, "Si5–Si7": 2.38, "Si7–H8": 1.5, "Si7–H9": 1.5, "Si7–H10": 1.49}, "bader_charge_e": -0.03, "bader_charges_e": {"Si1": 1.37, "Si5": 0.75, "Si7": 1.91}, "work_function_eV": {"the_layer_alone": 3.71, "with_it": 3.83}, "wavenumbers_cm-1": "88 100 116 156 177 204 215 261 321 399 437 468 478 483 514 538 593 713 738 840 898 901 910 1877 2107 2116 2124 2127 2137 2160", "to_the_nearest_spectators_Å": ["H6–C(l) 2.10", "H10–H(l) 2.36", "Si7–H(l) 2.60"], "structure_Å": "Si1 0.00 0.00 1.63; H2 0.51 0.87 2.73; H3 -0.57 1.64 0.88; H4 -1.11 -0.83 2.18; Si5 2.48 -1.02 1.47; H6 2.21 -2.39 2.00; Si7 3.44 0.00 3.40; H8 4.29 -1.05 4.06; H9 2.37 0.40 4.38; H10 4.31 1.19 3.15; Co(s) -0.40 1.01 -0.49; Si(s) 0.78 -0.95 -0.35; Co(s) 3.02 -0.92 -0.71; C(l) 1.84 -4.32 2.74; H(l) 5.48 2.35 1.47; H(l) 2.86 1.92 1.76"}, "notes": ["Some of the clean face's values are from a cell of another width."], "doubts": ["Some of these results are doubtful; see the notes after them."], "notes_on_the_results": {"doubts": ["SiH3SiHSiH3* on the clean face is 0.40 eV higher in rev-vdW-DF2 in the lowest pose found with no bond past the usual limit.", "In rev-vdW-DF2 1 of 6 starts of SiH3SiHSiH3* on the clean face didn't stay as they were. The lowest of those became SiH3SiHSiH2* + H*, 0.01 eV below the given state, which may be short-lived."]}, "run_times": ["a search for a fragment's layers with the learned potential PET-MAD (272 atoms): 11,290 s on 16 vCPUs (AMD EPYC).", "anneals by molecular dynamics, and relaxations with a learned potential, and not DFT (224 atoms): 123 s on one shared H100.", "relaxations with a learned potential, and not DFT, 2 runs (224 to 234 atoms): 2 to 3 s each on one shared H100.", "rev-vdW-DF2 relaxation of a slab in our DFT code, 9 runs (224 to 234 atoms): 333 to 1,200 s each on 16 vCPUs (AMD EPYC, Intel Xeon).", "rev-vdW-DF2 single point on a slab in our DFT code, with a search for lower electronic states, 2 runs (224 to 234 atoms): 541 to 1,349 s each on 32 vCPUs (AMD EPYC, Intel Xeon).", "a search for a fragment's poses with the learned potential PET-MAD (154 atoms): 674 s on 16 vCPUs (AMD EPYC).", "a search for a fragment's poses among spectators with the learned potential PET-MAD (234 atoms): 2,320 s on 16 vCPUs (Intel Xeon).", "r²SCAN+rVV10 single point on a slab in our DFT code, with a search for lower electronic states, 2 runs (224 to 234 atoms): 217 to 291 s each on 32 vCPUs (AMD EPYC, Intel Xeon).", "optB88-vdW single point on a slab in our DFT code, with a search for lower electronic states, 2 runs (224 to 234 atoms): 64 to 86 s each on 32 vCPUs (AMD EPYC).", "RPBE single point on a slab in our DFT code, with a search for lower electronic states, 2 runs (224 to 234 atoms): 55 to 72 s each on 32 vCPUs (AMD EPYC, Intel Xeon).", "rev-vdW-DF2 single point on a slab in our DFT code, with a search for lower electronic states (224 atoms): 81 s on 16 vCPUs (Intel Xeon).", "rev-vdW-DF2 force constants of an adsorbate by finite differences in our DFT code, 2 runs (234 atoms): 955 to 2,069 s each on 16 vCPUs (AMD EPYC, Intel Xeon)."]}